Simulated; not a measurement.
{"formula": "C12H20CuN10O6", "space_group": "P-1", "property": "Bader charges", "method": {"name": "r²SCAN+rVV10, with Bader's analysis of the density", "program": "our DFT code", "known_error": "In our tests on over 100 crystals, our DFT code's and VASP's mean charges of an element differed by 0.01 e in the median, and by about 0.3 e at most, in perchlorates, where our DFT code's match a calculation with all the electrons."}, "notes": ["Sites are numbered by element in the order of the structure's list, and are given only where an element's atoms differ by 0.05 e or more.", "A Bader charge is not an oxidation state: in a salt it's usually smaller, and in an alloy it also counts how the atoms share the space.", "Our own script averages the atoms' charges, and gives any maximum of the density on a bond between two like atoms of a non-metal or metalloid to those atoms.", "The remaining notes are on the crystal's structure and ground state.", "Without a U, the gap in r²SCAN+rVV10 of a compound with moments on an open d shell can be several times too narrow.", "r²SCAN+rVV10 can choose the wrong magnetic order, or give one to a crystal that really has none."], "caution": "The crystal's structure or ground state is in some doubt; see the notes after the results.", "structure": {"cell": {"a": 5.32, "b": 9.178, "c": 9.26, "alpha": 74.36, "beta": 77.36, "gamma": 86.46}, "sites": [["Cu", "1a", 0, 0, 0], ["C", "2i", 0.0231, 0.3732, 0.1847], ["C", "2i", 0.1363, 0.2987, 0.0718], ["C", "2i", 0.1929, 0.7077, 0.7292], ["C", "2i", 0.367, 0.3433, 0.947], ["C", "2i", 0.3838, 0.6745, 0.5997], ["C", "2i", 0.3911, 0.9362, 0.7695], ["O", "2i", 0.0462, 0.1413, 0.575], ["O", "2i", 0.1157, 0.3484, 0.6315], ["O", "2i", 0.1733, 0.8107, 0.2162], ["N", "2i", -0.0003, 0.8236, 0.9115], ["N", "2i", 0.0024, 0.7716, 0.3374], ["N", "2i", 0.2027, 0.8274, 0.7903], ["N", "2i", 0.3349, 0.0243, 0.861], ["N", "2i", 0.3938, 0.0608, 0.3355], ["H", "2i", 0.0845, 0.4766, 0.201], ["H", "2i", 0.2496, -0.0123, 0.3456], ["H", "2i", 0.3105, 0.5825, 0.5672], ["H", "2i", 0.3349, 0.3271, 0.84], ["H", "2i", 0.3507, 0.1332, 0.4026], ["H", "2i", 0.4067, 0.4626, 0.9279], ["H", "2i", 0.4189, 0.7718, 0.4996], ["H", "2i", 0.4795, 0.0976, 0.8465], ["H", "2i", 0.43, 0.3613, 0.3704], ["H", "2i", 0.4621, 0.7214, 0.0267]], "relaxed_in": "r²SCAN+rVV10", "starting_structure": "a measured one from the Crystallography Open Database"}, "values": {"mean_charges_e": {"Cu": 1.18, "C": 0.44, "O": -0.59, "N": -0.69, "H": 0.2}, "charges_of_unlike_sites_e": {"C1": 0.0, "C2": 0.53, "C3": 0.38, "C4": -0.01, "C5": 0.0, "C6": 1.76, "O1": -0.61, "O2": -0.54, "O3": -0.62, "N1": -0.8, "N2": 0.88, "N3": -0.92, "N4": -1.3, "N5": -1.33, "H1": 0.12, "H2": 0.51, "H3": 0.1, "H4": 0.08, "H5": 0.5, "H6": 0.03, "H7": 0.05, "H8": 0.46, "H9": 0.06, "H10": 0.07}, "mean_basin_volumes_Å3": {"Cu": 10.2, "C": 8.7, "O": 15.5, "N": 11.4, "H": 5.0}}, "ground_state": {"method": "r²SCAN+rVV10", "program": "our DFT code", "energy_above_hull_meV_per_atom": 328, "magnetic_order": "ferromagnetic", "kind_of_order_is_decided_in_this_method": false}, "notes_on_the_results": {"notes": ["The remaining notes are on the crystal's structure and ground state.", "Its volume ends 8% smaller than in the measured structure from which it began. The calculation leaves out thermal and zero-point expansion.", "The magnetic order is undecided, since the lowest states are too close to rank with confidence."]}, "run_times": {"this_property": ["Our DFT code, r²SCAN+rVV10 single point with Bader charges (49 atoms, 96 k-points, spin-polarised): 1.7 min on 16 vCPUs (Intel Xeon)."]}}